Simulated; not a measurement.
{"material": "amorphous In₄₇Hf₂₇Sn₁₉W₇ oxide", "nominal_atomic_percent": {"Hf": 9.52, "In": 16.58, "O": 64.73, "Sn": 6.7, "W": 2.47}, "how_its_cells_were_made": "The learned potential PET-MAD-S 1.6 cooled 6 melts of about 99 atoms (starting temperature 3600 to 4400 K) at 79 to 96 K/ps, with its pressure corrected to DFT's, to 45% of their starting temperature, and then to 300 K in a few ps. VASP, in r²SCAN+rVV10 without spin, then relaxed each glass's atoms and volume at 0 K. Springs kept the hot anions from pairing. So fast a quench leaves more disorder than a real glass has, and the composition may really crystallise or unmix.", "cell": "Number 1 of 6. One cell's values scatter about the glass's.", "atoms_in_the_cell": {"Hf": 10, "In": 16, "O": 64, "Sn": 7, "W": 2}, "structure": {"method": "A learned potential's quench, last relaxed in r²SCAN+rVV10 by our DFT code.", "cubic_cell_side_angstrom": 10.809, "positions_angstrom": {"Hf": [[2.4, 9.64, 5.3], [5.14, 9.37, 9.08], [10.76, 6.47, 5.91], [8.6, 3.63, 3.99], [7.8, 4.91, 6.9], [4.2, 4.88, 8.55], [0.62, 1.72, 5.8], [5.23, 7.08, 6.34], [5.58, 10.1, 5.35], [9.33, 2.9, 0.78]], "In": [[10.48, 9.25, 3.64], [2.1, 4.96, 0.57], [5.57, 4.69, 2.58], [10.08, 7.06, 9.14], [0.96, 4.02, 3.37], [7.79, 7.06, 4.19], [7.82, 0.35, 2.38], [2.63, 7.73, 7.94], [3.94, 1.75, 3.87], [8.19, 8.8, 6.81], [10.11, 6.23, 1.48], [1.36, 0.96, 1.58], [2.94, 7.19, 3.22], [4.42, 1.78, 7.32], [4.16, 1.74, 0.05], [1.66, 8.59, 0.4]], "O": [[3.93, 8.67, 6.24], [0.44, 9.98, 9.92], [3.66, 8.23, 1.32], [7.31, 6.87, 6.4], [7.76, 0.42, 8.51], [4.67, 3.63, 4.16], [9.4, 5.88, 7.59], [6.12, 8.23, 4.74], [1.55, 1.61, 7.79], [1.07, 0.2, 4.64], [1.08, 9.66, 2.03], [1.67, 9.64, 7.19], [0.77, 7.03, 7.64], [10.41, 2.86, 4.54], [0.02, 4.02, 10.52], [7.16, 5.07, 3.82], [4.23, 6.22, 4.6], [5.75, 5.12, 7.13], [7.64, 10.35, 5.56], [6.35, 6.65, 1.71], [8.82, 6.91, 10.78], [5.42, 3.22, 0.95], [5.63, 0.43, 3.5], [1.39, 5.29, 5.05], [3.74, 9.25, 3.71], [7.98, 3.09, 5.88], [10.19, 1.77, 9.63], [3.85, 5.6, 1.78], [4.73, 7.44, 8.41], [9.56, 8.05, 5.31], [8.52, 10.01, 0.5], [9.04, 7.71, 2.58], [10.26, 1.44, 1.54], [7.66, 2.04, 10.66], [3.71, 0.46, 5.57], [7.85, 4.5, 0.51], [6.12, 9.29, 7.34], [5.69, 5.26, 9.98], [9.9, 0.97, 6.75], [2.25, 2.81, 4.75], [5.05, 2.87, 9.19], [6.12, 8.23, 10.42], [9.84, 4.34, 2.33], [7.95, 2.45, 2.51], [5.04, 10.64, 0.15], [9.29, 10.8, 3.64], [4.0, 0.24, 8.55], [9.18, 8.86, 8.57], [1.3, 8.0, 4.58], [1.94, 3.18, 1.75], [3.33, 5.97, 6.99], [3.52, 3.53, 7.06], [2.39, 3.83, 9.44], [7.59, 3.82, 8.62], [6.64, 9.36, 2.21], [0.21, 3.71, 7.62], [9.26, 5.35, 5.09], [0.69, 6.84, 10.72], [1.27, 6.01, 2.35], [2.11, 1.34, 10.36], [2.97, 9.04, 9.6], [3.24, 6.15, 10.01], [6.01, 1.24, 6.26], [3.42, 0.84, 2.04]], "Sn": [[7.64, 8.17, 0.96], [4.7, 9.95, 2.05], [3.28, 4.57, 5.4], [4.85, 6.75, 0.34], [1.99, 10.73, 8.83], [9.32, 10.64, 9.59], [7.96, 1.2, 6.68]], "W": [[6.74, 3.59, 10.25], [0.77, 2.96, 9.07]]}}, "density": {"method": "The volume that VASP's r²SCAN+rVV10 gave after the learned potential's quench.", "known_error": "It was 4% from the measured density (root mean square) in 45 oxide glasses and dense films.", "g_per_cm3": 7.68}, "thermal_conductivity": {"method": "Calculated by the harmonic theory of Allen and Feldman, in r²SCAN+rVV10 without spin, by our plane-wave PAW DFT code. That relaxed the cell's atoms again at its volume, to 0.003 eV/Å, and found its force constants by perturbation theory, at 500 eV and Γ. They were interpolated to 4×4×4 wavevectors, with the long-ranged forces of the Born charges. A mode's diffusivity sums its couplings to the others by the heat flux, and we gave that sum's delta function a Gaussian's standard deviation of 1.1 meV, which is four spacings of the lower half of the modes. The modes have Bose–Einstein statistics, and the structure is frozen at every temperature. Anharmonicity, the long free paths of sound waves, any electrons' heat and a film's interfaces are left out.", "known_error": "It usually reads low, and it failed its check on films. For about 55 bulk oxide glasses at room temperature, it gave a median 0.8 of the measured value, and 0.65 to 1.1 for eight in ten. About a quarter of those were measured as diffusivities, which we multiplied by our own heat capacities. For 19 oxide and nitride films the median was 0.8 too, but that range was 0.5 to 1.6, and it predicted the changes between one laboratory's films no better than assuming none. In–Zn and In–Ga–Zn oxides read 0.45 to 0.75, and no oxide of Hf or Zr could be checked. Other temperatures are nearly unchecked, and the cold values can be much lower still, as Si₃N₄'s was at 100 K.", "at_300_k_w_per_m_k": 0.793, "along_x_y_and_z_at_300_k_w_per_m_k": [0.815, 0.793, 0.77], "by_temperature_w_per_m_k": {"100 K": 0.422, "150 K": 0.566, "200 K": 0.669, "250 K": 0.742, "300 K": 0.793, "400 K": 0.855, "500 K": 0.889, "600 K": 0.909}}, "dielectric_response": {"method": "Perturbation theory in r²SCAN+rVV10 by our DFT code, on a shifted 2×2×2 mesh, with the ions' part from the harmonic modes at Γ. One soft mode can dominate that part in a cell.", "known_error": "These weren't themselves checked against measurements. In 356 oxide cells both constants were a median 2% above those of a method in VASP, whose static constant erred by about 25% against measured oxides. That one was 1.6 to 1.8 times too high for five of nine films with much La or Zr, and only 0.4 to 0.6 of the four highest measured constants, those of Nb₂O₅, SrTa₂O₆, LaLuO₃ and a bismuth borate.", "electronic_dielectric_constant": 4.44, "static_dielectric_constant": 20.5, "mean_born_charges_e": {"Hf": 4.99, "In": 3.36, "O": -2.27, "Sn": 4.15, "W": 6.15}}, "run_times": ["r²SCAN+rVV10 relaxation, perturbation theory with a field and Allen–Feldman sums in our DFT code (99 atoms): 681 s on 16 vCPUs (AMD EPYC)."]}